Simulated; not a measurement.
{"formula": "VFe3Si2", "space_group": "P-3m1", "property": "altermagnetism and spin splitting", "method": {"name": "r²SCAN", "program": "dft", "known_error": "Its classing of a given order agreed with a second analysis for all 137 antiferromagnets in our tests, so it is as sure as the calculated order and structure."}, "notes": ["The remaining notes are on the crystal's structure and ground state.", "r²SCAN puts the magnetic metals Cr, Fe and Co too low in energy beside many of their compounds, so one that has been made can seem unstable, most of all where that element is among its competing phases.", "r²SCAN can give a metal moments that are too large, or that the real one lacks, and can choose the wrong order."], "caution": "The crystal's structure or ground state is in some doubt; see the notes after the results.", "values": {"is_altermagnet": false, "largest_spin_moment_within_a_sphere_μB": 1.4}, "structure": {"cell": {"a": 3.931, "c": 9.645}, "sites": [["V", "2d", "1/3", "2/3", 0.1694], ["Fe", "2c", 0, 0, 0.257], ["Fe", "2d", "1/3", "2/3", 0.4211], ["Fe", "2d", "1/3", "2/3", 0.9143], ["Si", "1a", 0, 0, 0], ["Si", "1b", 0, 0, 0.5], ["Si", "2d", "1/3", "2/3", 0.666]], "relaxed_in": "r²SCAN", "starting_structure": "a calculated one from the Alexandria database"}, "ground_state": {"method": "r²SCAN", "program": "dft", "energy_above_hull_meV_per_atom": 18, "magnetic_order": "antiferromagnetic"}, "notes_on_the_results": {"notes": ["In the calculated order, spins are opposed in 1/3 of the Fe1–Fe3 pairs at 2.81 Å and in 1/3 of the Fe3–Fe3 pairs at 2.81 Å. An element's sites are numbered as they come in the structure. The real crystal's pattern can be another.", "It isn't an altermagnet, since a translation takes one spin's atoms to the other's, which makes the two spins' bands the same at every k-point. None of the orders that were searched is one.", "The remaining notes are on the crystal's structure and ground state.", "In its magnetic order, a distortion strains the crystal by up to 1.6% and shifts atoms by up to 0.04 Å, which is averaged out in the structure that is given."]}}